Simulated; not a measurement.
{"formula": "InAs", "space_group": "F-43m", "property": "point defect", "of": {"defect": "Si on As's site"}, "method": {"name": "r²SCAN+rVV10 supercell at one k-point, searched from several starting structures in PBEsol, corrected for its size, and set against HSE06's band edges, with the energies of the states that are stable or nearly so from a larger supercell of 128 atoms", "program": "VASP 6.6.1, with our DFT code for the band edges and the permittivity, and pydefect 0.10.1 for the correction", "known_error": "Twenty-four acceptors' levels were 0.26 eV from measured ones on average, and mostly too deep; formation energies were 0.5 eV off for Schottky and Frenkel pairs, nearly all in halides, and a like calculation of neutral oxygen vacancies was 0.8 eV off; those tests had no larger supercell, with which 21 acceptors' error fell from 0.22 to 0.16 eV. This method failed a later check on impurities in Ge, which was that check's only host with a gap under 1 eV. It missed 7 of 21 measured levels, and we allowed at most a fifth. With each missed one put at a band edge, it was off by 24% of the gap on average, and a guess of mid-gap by 23%. That leaves out 9 more, which it hadn't settled or hadn't been run for."}, "notes": ["Only the nearest neighbours are listed, so longer bonds may be left out."], "caution": "Some of these results are doubtful; see the notes after them.", "values": {"host_band_gap_eV": 0.43, "stable_charges": [0, -1], "transition_levels": [{"charges": "0/-1", "above_valence_band_eV": 0.02, "below_conduction_band_eV": 0.4, "kind": "shallow acceptor"}], "formation_energy_with_fermi_level_at_valence_band_top_eV": {"+1": 1.94, "0": 1.27, "-1": 1.29}, "formation_energy_with_fermi_level_in_mid_gap_eV": 1.08, "growth_for_these_energies": {"favours_the_defect": "most", "chemical_potentials_from_elements_at_0_K_eV": {"Si": 0.0, "As": -0.72}, "in_equilibrium_with": ["elemental In", "elemental Si"]}}, "measured": ["Measured on InAs (F-43m): defect level above the valence band 0.02 eV (for Si, acceptor).", "Measured on InAs (F-43m): defect level above the valence band 20 meV, or 0.02 eV (for Si, acceptor, As site).", "Measured on InAs (zincblende, F-43m): defect level above the valence band 0.02 eV (for Si, shallow acceptor).", "Measured on InAs (F-43m): defect level above the valence band 20 meV (for Si, acceptor, As site)."], "structure": {"cell": {"a": 6.082}, "sites": [["In", "4a", 0, 0, 0], ["As", "4c", 0.25, 0.25, 0.25]], "relaxed_in": "r²SCAN+rVV10", "starting_structure": "a measured one from the Crystallography Open Database"}, "ground_state": {"method": "r²SCAN+rVV10", "program": "our DFT code", "energy_above_hull_meV_per_atom": 0, "magnetic_order": "none"}, "notes_on_the_results": {"notes": ["Charges from +1 to −1 were calculated, in a supercell of 54 atoms whose images lie 12.9 Å apart. There, at one mean-value k-point, away from Γ, VASP relaxed ten defect structures with PBEsol, and then, with r²SCAN+rVV10, the best at each charge that the defect held. A relaxation stops, often at its first step in the second functional, once it is predicted to gain under 4 meV more in the first or 8 meV in the second, and that gain is counted. One that runs out of steps may have up to 50 meV left. The size correction (after Kumagai and Oba) uses a static permittivity of 14.9, from our DFT code's perturbation theory with r²SCAN. That functional gives this crystal a direct gap of only 0.15 eV, so the permittivity is a rough one, from a coarse k-mesh that avoids the points of high symmetry.", "Aligned by the mean electrostatic potential, HSE06's valence-band top lies 0.14 eV below r²SCAN+rVV10's, and its conduction-band bottom 0.16 eV above r²SCAN+rVV10's, whose gap is 0.13 eV with the supercell's settings. Unless it is said below, a deep level stays put while those edges move, so its depth changes by that edge's shift.", "With r²SCAN+rVV10, VASP also relaxed the states that are stable or nearly so in a larger supercell, of 128 atoms whose images lie 17.2 Å apart, and corrected them likewise. That changed their energies by −0.01 eV at −1. The results include those changes, while the structures and any other state's energy are the first cell's. Counting from the valence-band top, the first cell alone gave (0/−1) shallow, about 0.023 eV from the valence-band top by a hydrogen-like model.", "The level (0/−1) is shallow: no deeper state of its hole was found by a search that began in PBEsol, and a hydrogen-like model with a calculated band mass of 0.37 free-electron masses binds it by roughly 0.023 eV. No positive state was found to be stable in the gap (though the crossing (+1/−1) lies only 0.32 eV inside the valence band).", "At a charge of −1, it has 4 In at 2.55 Å, where As had 4 In at 2.63 Å.", "At a charge of +1 it or the atoms near it can rearrange, but the best such structure that was found misses being stable by 0.67 eV where it comes nearest: it has 1 As at 2.54 Å and 4 In at 2.57 to 2.89 Å, where As had 4 In at 2.63 Å, and lies 0.8 Å off the site, and one As atom has moved 1.1 Å towards the defect's site.", "The functionals r²SCAN+rVV10, HSE06 and DD-RSH-CAM agree that this defect can turn negative (an acceptor level), and that it is stable at a charge of 0 and −1. A level counts here however deep it is, and needn't dope the crystal. No level has a value in two of them. These results aren't independent: each hybrid starts from r²SCAN+rVV10's structures and spins and tries no other charge, and r²SCAN+rVV10 takes HSE06's band edges.", "The remaining notes are on the crystal's structure and ground state.", "In r²SCAN+rVV10, a gap as narrow as this crystal's is often half the real one, or less."]}, "run_times": {"this_property": ["Our DFT code, r²SCAN single point, 2 runs (2 atoms): 2 s (6×6×6 k-mesh) and 6 s (9×9×9 k-mesh) on 4 vCPUs (AMD EPYC 9R45).", "Our DFT code, r²SCAN single point with band energies, 4 runs (2 atoms, 7×7×7 k-mesh): from 3 s (bands at 2 k-points) to 5 s (bands at 4 k-points) on 4 vCPUs, summing to 16 s.", "Our DFT code, HSE06 single point with band energies, 2 runs (2 atoms, 7×7×7 k-mesh): 5 s (bands at 1 k-point) and 17 s (bands at 2 k-points) on 16 vCPUs (AMD EPYC).", "Our DFT code, r²SCAN DFPT permittivity and Born charges with their ground state (2 atoms, 5×5×5 k-mesh): 16 s on 4 vCPUs (Intel Xeon Platinum 8488C).", "Our DFT code, r²SCAN DFPT Γ-point phonons with their ground state (2 atoms, 5×5×5 k-mesh): 31 s on 4 vCPUs (Intel Xeon Platinum 8259CL).", "pydefect, finite-size charge corrections, 11 runs: 2 s each on 4 vCPUs (Intel Xeon), summing to 22 s.", "Its runs, timed or not, include those on the perfect crystal, and any on an element, but not those behind its hull of competing phases."]}}